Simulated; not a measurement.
{"formula": "KInUCl6", "space_group": "P-31c", "property": "refractive index and optical absorption", "method": {"name": "r²SCAN+U by independent particles, moved to HSE06's gap, without excitons, local fields, phonons or spin–orbit coupling", "program": "dft", "known_error": "We have no test on magnets, and in our tests on 54 other crystals with direct gaps over 1.2 eV, it missed the refractive index measured below the gap by 3% on average."}, "notes": ["In a magnet one shift for all transitions is crude, and those within an ion's own shell, which colour many such crystals, are missing. With uranium, spin–orbit coupling could lower the edge by anything from almost nothing to about 1.2 eV, and no value from this spectrum is corrected for that. If p, d or f levels of uranium form a band edge, spin–orbit coupling mixes them, which can brighten a weak or forbidden transition, though not one that parity forbids, and can shrink the spread between polarisations. r²SCAN+U misplaces the f levels of uranium, so the transitions from or to them are unreliable.", "Spin–orbit coupling, which is left out, splits a partly filled f shell, and may change the gap and this spectrum markedly.", "The onsets share the error of HSE06's gap. We have no test on such magnets, and in our tests on four magnetic dioxides of actinides HSE06 missed the measured gap by 0.3 eV on average.", "The remaining notes are on the crystal's structure and ground state.", "The ground state's moments on uranium are the spins alone, without the orbital moments that spin–orbit coupling brings. The real moments on uranium, and their order, may be quite different, or they may vanish.", "In our tests on UO₂, CeO₂ and CeF₃, the gap in r²SCAN+U was about 1 to 3 eV too narrow (against the measured gaps in Chen and Kaltsoyannis, J. Phys. Chem. C 126, 11426, 2022; Lukens et al., Chemical Science, 2023; and Itoh et al., Journal of Luminescence, 2009).", "With spin–orbit coupling a gap in r²SCAN+U is usually too narrow, so it needn't be nearer the real one than the gap without.", "r²SCAN+U can choose the wrong magnetic order, or give one to a crystal that really has none."], "caution": "Some of these results are doubtful; see the notes after them.", "values": {"refractive_index_at_long_wavelengths": 1.73, "electronic_permittivity": 2.98, "refractive_index_at_589_nm": 1.77, "refractive_index_at_589_nm_by_polarisation": {"across c": 1.79, "along c": 1.72}, "birefringence_at_long_wavelengths": 0.055, "birefringence_at_589_nm": 0.064, "abbe_number": 24, "onset_of_direct_absorption_at_1_per_μm_eV": 3.0, "onset_above_band_gap_eV": 0.07, "onset_of_direct_absorption_at_10_per_μm_eV": 5.44, "direct_absorption_at_589_nm_per_μm": 0, "efficiency_of_an_ideal_solar_cell_0.5_μm_thick_by_direct_absorption_percent": 2.6}, "structure": {"cell": {"a": 7.706, "c": 12.214}, "sites": [["K", "2b", 0, 0, 0], ["In", "2c", "1/3", "2/3", 0.25], ["U", "2d", "2/3", "1/3", 0.25], ["Cl", "12i", 0.0514, 0.3849, 0.6271]], "relaxed_in": "r²SCAN+U (U = 1 eV on uranium)", "starting_structure": "a calculated one from the Alexandria database"}, "ground_state": {"method": "r²SCAN+U", "program": "dft", "energy_above_hull_meV_per_atom": 73, "magnetic_order": "ferromagnetic", "kind_of_order_is_decided_in_this_method": false}, "notes_on_the_results": {"notes": ["Every transition is moved up by 1.25 eV, which makes the least direct gap 2.94 eV, as in HSE06. That is also its band gap, to within 0.02 eV.", "The transition across r²SCAN+U's least direct gap, at Γ, is forbidden or nearly so: its Kane energy 2|p|²/m is under 0.01 eV. The first transition at that point whose mean Kane energy is 1 eV or more lies 2.58 eV higher.", "Some polarisation reaches 1 per μm at 2.98 eV, but from 3.16 to 3.38 eV none does, and only at 4.22 eV do they all. By axis, it is first reached at 2.98 eV across c and 4.22 eV along c. In between, the strongest absorption falls back to 0.03 per μm, at 3.25 eV.", "Up to 10 eV, the mean ε₂, smoothed by 0.1 eV, has peaks of 0.44 at 4.9 eV, 4.4 at 6.3 eV, 4.2 at 7.9 eV and 4.9 at 8.4 eV.", "Sunlight (AM1.5G) offers 2.3 mA/cm² above the band gap of 2.93 eV, of which a film 500 nm thick on a mirror, with no reflection at its front, absorbs 1.1. With only the radiative loss of a perfect absorber with that gap, a film's efficiency would be 2.6%.", "A weaker band lies below the main absorption, and the onset at 1 per μm may be either's.", "The remaining notes are on the crystal's structure and ground state.", "The magnetic order is undecided, since the lowest states are too close to rank with confidence. The spins lie 7.6 Å or more apart and hardly couple, so they would be paramagnetic at all but the lowest temperatures."]}, "run_times": {"this_property": ["HSE06 single point with band energies (18 atoms, 18 k-points, bands at 3 k-points, spin-polarised): 14 min on 16 vCPUs (Intel Xeon).", "HSE06 single point with band energies (18 atoms, 18 k-points, bands at 3 k-points, spin-polarised): 3.2 min on 32 vCPUs (Intel Xeon).", "PBEsol+U single point, 2 runs (18 atoms, 2×2×2 k-mesh, spin-polarised): 12 to 19 s each on 4 vCPUs (Intel Xeon).", "PBEsol+U search for the lowest filling of the orbitals (18 atoms, 2×2×2 k-mesh, spin-polarised, light settings): 3.2 min on 4 vCPUs (Intel Xeon).", "r²SCAN+U single point with independent-particle optics, 2 runs (18 atoms, 75 k-points, spin-polarised): 83 s (1 k-point for the optics, 61 empty bands) and 9.8 min (131 empty bands, k·p interpolation between the k-points) on 16 vCPUs (Intel Xeon).", "Together these used 8.8 vCPU-hours."]}}